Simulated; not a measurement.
{"formula": "LaAgAl", "space_group": "C2/m", "property": "relaxed structure and formation energy", "method": {"name": "r²SCAN", "program": "dft", "known_error": "On alloys and other crystals with few anions or none in our tests, it missed measured formation enthalpies by 0.05 eV per atom and volumes by 1.5% on average. Its competing phases and elements may have used any of our builds. Put on one zero, their energies agreed within 0.13 meV per atom in nine of ten, but about one magnetic run in fifty ended in another state."}, "notes": ["A learned potential took the relaxation's first steps, and DFT finished it. No distortion of lower symmetry was looked for, except any that an order of spins or orbitals brings, so the crystal may be unstable against one.", "The hull is built from a list of measured and predicted phases of these elements, in the same method. Most of those were relaxed by a learned potential and then loosely by DFT, which in a few left the potential's cell as it was.", "In our tests the cohesive energies of 22 transition metals missed by 0.4 eV per atom on average, and a compound carries its elements' errors in proportion.", "The states at the Fermi level are averaged over about 0.1 eV.", "The formation energy is relative to double hcp La, fcc Ag and fcc Al."], "structure": {"cell": {"a": 10.722, "b": 4.739, "c": 7.736, "beta": 131.96}, "sites": [["La", "4i", 0.0387, 0, 0.2992], ["Ag", "4i", 0.324, 0, 0.2672], ["Al", "4i", 0.3416, 0, 0.8959]], "relaxed_in": "r²SCAN", "before_relaxation": {"source": "a calculated one from the Alexandria database", "space_group": "C2/m", "cell": {"a": 10.756, "b": 4.759, "c": 7.694, "beta": 131.82}, "sites": [["La", "4i", 0.0391, 0, 0.2988], ["Ag", "4i", 0.3243, 0, 0.2665], ["Al", "4i", 0.3413, 0, 0.8955]]}}, "values": {"formation_energy_eV_per_atom": -0.408, "energy_above_hull_meV_per_atom": 31, "cohesive_energy_eV_per_atom": 3.87, "band_gap_eV": 0.0, "states_at_fermi_level_per_eV_per_atom": 0.66, "unenhanced_sommerfeld_coefficient_mJ_per_K2_per_mol_of_atoms": 1.56, "density_g_per_cm3": 6.22, "volume_Å3_per_atom": 24.36, "magnetic_order": "none", "dimensions_of_bonding": 3, "is_polar": false, "nearest_neighbours_Å": {"Al–Al": 2.61, "Ag–Al": 2.71, "La–Ag": 3.2}, "neighbours": {"La": "6 Ag at 3.20 to 3.53 Å, 6 Al at 3.27 to 3.48 Å and 1 La at 3.71 Å", "Ag": "3 Al (2 at 2.71 and 1 at 3.00 Å), 1 Ag at 3.01 Å and 6 La at 3.20 to 3.53 Å", "Al": "1 Al at 2.61 Å, 3 Ag (2 at 2.71 and 1 at 3.00 Å) and 6 La at 3.27 to 3.48 Å"}, "lowest_mixture_of_other_formulas": [{"formula": "LaAg2", "space_group": "Imma", "share_of_atoms": 0.5, "formation_energy_eV_per_atom": -0.3, "structure_is_from": "the Materials Project"}, {"formula": "LaAl2", "space_group": "Fd-3m", "share_of_atoms": 0.5, "formation_energy_eV_per_atom": -0.541, "structure_is_from": "the Materials Project"}], "energy_above_that_mixture_meV_per_atom": 13}, "notes_on_the_results": {"notes": ["The crystal lies 31 meV per atom above another structure of this formula, one built by analogy with a form of LaAuAl, in space group Imm2. That structure has a formation energy of −0.439 eV per atom and 24.2 Å³ per atom, and is listed with 6 atoms in its primitive cell. On its own mesh of k-points, that structure's gap is zero in r²SCAN.", "No lower state came from starting with parallel or opposed spins. The first, coarse run had moments, which died in the relaxation."]}, "run_times": {"relaxation_and_ground_state": ["The learned potential PET-MAD, first guess at the structure, which DFT may not use (6 atoms): 17 s on 4 vCPUs (AMD EPYC).", "r²SCAN single point, 8 runs (6 atoms): from 7 s (256 k-points, light settings) to 28 s (240 k-points, spin-polarised, light settings) on 4 vCPUs, summing to 2.1 min.", "r²SCAN single point, 4 runs (12 atoms, spin-polarised, light settings): from 8 s to 19 s (both of those: 120 k-points) on 16 vCPUs, summing to 52 s.", "r²SCAN relaxation (6 atoms, 256 k-points, spin-polarised, 6 steps): 17 s on 16 vCPUs (Intel Xeon).", "r²SCAN single point with band energies (6 atoms, 320 k-points, bands at 390 k-points): 16 s on 16 vCPUs (Intel Xeon).", "Together these used 32 vCPU-minutes."]}}